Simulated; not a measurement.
{"formula": "Cd8Te7Se", "space_group": "F-43m", "property": "point defect", "of": {"defect": "Te vacancy", "site": ["Te", "4a", 0, 0, 0]}, "method": {"name": "DD-RSH-CAM supercell at one k-point, with the atoms relaxed from where r²SCAN+rVV10 left them after a search in PBEsol, and corrected for its size, with r²SCAN+rVV10's changes of energy in a larger supercell of 128 atoms", "program": "VASP 6.6.1, with our DFT code for the band gap and the permittivities, and pydefect 0.10.1 for the correction", "known_error": "Seven anion vacancies' levels were 0.2 eV from measured ones on average; those tests had no larger supercell and no relaxation in the hybrid."}, "notes": ["An element's sites are numbered in the order in which the structure lists them.", "The remaining notes are on the crystal's structure and ground state.", "Without spin–orbit coupling, a narrow gap in r²SCAN+rVV10 of a compound of Sb, Te, Hg or Tl can be too wide as well as too narrow.", "With spin–orbit coupling a gap in r²SCAN+rVV10 is usually too narrow, so it needn't be nearer the real one than the gap without."], "caution": "Some of these results are doubtful; see the notes after them.", "structure": {"cell": {"a": 12.931}, "sites": [["Cd", "16e", 0.1254, 0.1254, 0.1254], ["Cd", "16e", 0.6201, 0.6201, 0.6201], ["Te", "4a", 0, 0, 0], ["Te", "24g", 0.5011, 0.25, 0.25], ["Se", "4b", 0.5, 0.5, 0.5]], "relaxed_in": "r²SCAN+rVV10", "starting_structure": "an ordered model of a disordered alloy, made by putting other elements into a structure from the Materials Project or the Crystallography Open Database and relaxing it with the learned potential PET-OMat"}, "values": {"host_band_gap_eV": 1.78, "stable_charges": [2, 0], "further_charges_may_be_stable": true, "transition_levels": [{"charges": "+2/0", "above_valence_band_eV": 1.07, "below_conduction_band_eV": 0.71}]}, "ground_state": {"method": "r²SCAN+rVV10", "program": "our DFT code", "energy_above_hull_meV_per_atom": 7, "magnetic_order": "none"}, "notes_on_the_results": {"notes": ["Charges from +2 to 0 were calculated, in a supercell of 64 atoms whose images lie 12.9 Å apart. There, at one mean-value k-point, away from Γ, VASP relaxed 14 defect structures with PBEsol, and then, with r²SCAN+rVV10, the best at each charge that the defect held. A relaxation stops, often at its first step in the second functional, once it is predicted to gain under 4 meV more in the first or 8 meV in the second, and that gain is counted. One that runs out of steps may have up to 50 meV left. The size correction (after Kumagai and Oba) uses a static permittivity of 10.5. Each of two sites of Te had its own search through the charges. The numbers here are for the site Te1, on which the defect costs least in r²SCAN+rVV10, to within 0.1 eV, in mid-gap.", "VASP then relaxed the perfect cell and two of the defect's structures in DD-RSH-CAM, on the same lattice but without dispersion forces. The perfect cell's atoms hardly moved. The valence-band top is the perfect cell's highest level, moved by r²SCAN's step from its k-point to the true top, and the gap of 1.8 eV is DD-RSH-CAM's by our DFT code. These values leave out spin–orbit coupling, which narrows the ground state's gap by 0.25 eV. DD-RSH-CAM's share of exact exchange falls from 100% at short range to 14% at long range, which is the inverse of the crystal's electronic permittivity, and is half way between at 0.4 Å.", "With r²SCAN+rVV10, VASP also relaxed the states that are stable or nearly so in a larger supercell, of 128 atoms whose images lie 18.3 Å apart, and corrected them likewise. That changed their energies by −0.02 eV at +2 and +0.03 eV at 0. DD-RSH-CAM wasn't run in that cell, and its energies at those charges are given the same changes.", "As the Fermi level rises through the gap, the defect's charge goes from +2 to 0. (+2/0) lies 1.07 eV above the valence-band top and 0.71 eV below the conduction-band bottom. It takes more than one electron at once (negative U), and there the charge +1 lies 0.66 eV higher by a hydrogen-like estimate. No negative state was found to be stable in the gap.", "Counting from the valence-band top, the study from r²SCAN+rVV10's energies, in HSE06's gap of 1.4 eV, has (+2/0) at 0.72 eV. That puts (+2/0) 0.67 eV below HSE06's conduction-band bottom.", "At a charge of +2, its 4 nearest Cd (at first 2.81 Å away) move about 0.6 Å outwards. At a charge of 0, its 4 nearest Cd (at first 2.81 Å away) move by up to 0.6 Å outwards and 0.8 Å inwards.", "The defect's own relaxation in DD-RSH-CAM gained 0.04 eV at +2 and 0.02 eV at 0.", "No run was made at a negative charge, since the search stops where PBEsol shows no level of the defect's own for more electrons, so such a state isn't ruled out.", "The levels on the other site are only for information, and are from r²SCAN+rVV10's energies in the first supercell, counted from HSE06's valence-band top. On Te2 it costs 0.14 eV more in mid-gap, and has (+2/0) at 0.73 eV.", "The remaining notes are on the crystal's structure and ground state.", "The ground state's band edges weren't searched for again with spin–orbit coupling, so its gap with that may be too wide."]}, "run_times": {"this_property": ["Our DFT code, r²SCAN DFPT permittivity and Born charges with their ground state (16 atoms, 4×4×4 k-mesh, 6×6×6 k-mesh for the density and further k-points of its own for the field's response): 2.7 min on 16 vCPUs (AMD EPYC).", "Our DFT code, RPA@r²SCAN dielectric matrix at one q-point with its ground state (16 atoms, 1 k-point, 2,255 empty bands, 100 eV screening cutoff): 1.7 min on 16 vCPUs (AMD EPYC).", "Our DFT code, DD-RSH-CAM single point (16 atoms, 3×3×3 k-mesh): 89 s on 16 vCPUs (AMD EPYC).", "Our DFT code, DD-RSH-CAM's screened stand-in single point with band energies (16 atoms, 3×3×3 k-mesh, bands at 1 k-point): 2.2 min on 16 vCPUs (AMD EPYC).", "Our DFT code, r²SCAN single point, 2 runs (16 atoms): 13 s (16 k-points) and 24 s (4×4×4 k-mesh) on 4 vCPUs (AMD EPYC).", "Our DFT code, r²SCAN single point with band energies, 3 runs (16 atoms): from 15 s (16 k-points, bands at 2 k-points) to 37 s (16 k-points, bands at 22 k-points) on 4 vCPUs (AMD EPYC), summing to 67 s.", "Our DFT code, HSE06 single point with band energies (16 atoms, 3×3×3 k-mesh, bands at 1 k-point): 1.8 min on 16 vCPUs (AMD EPYC).", "Our DFT code, r²SCAN DFPT Γ-point phonons, permittivity and Born charges with their ground state (16 atoms, 4×4×4 k-mesh, 6×6×6 k-mesh for the density and further k-points of its own for the field's response): 3.1 min on 16 vCPUs (AMD EPYC).", "pydefect, finite-size charge corrections, 13 runs: 2 to 3 s each on 4 vCPUs, summing to 27 s.", "Its runs, timed or not, include those on the perfect crystal, and the semilocal search for the defect's structures."]}}